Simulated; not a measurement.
{"series": "Metals at charge +3 in amorphous Ta₂O₅", "what_changes": "the metal", "about": "These values are gathered from the members' own records, and the series may have further members that aren't given here. A pair of members is compared in the methods that have both. The methods disagree on it if two put it in opposite orders, each by more than any stated margin, and it's otherwise too close to tell if one is within that margin. Signs are counted likewise. A percentage is null where the mean size is within the margin. Agreement between methods doesn't show that they're right.", "quantities": [{"quantity": "the barrier to moving 10 Å from the lowest site, in eV", "methods_and_checks": ["Plane-wave PAW DFT, at Γ, as means over one to four periodic amorphous cells. The cells were quenched by a learned potential, or built by bond switching with an assumed chemistry and annealed by one, and then relaxed by DFT. r²SCAN found the structures. The other methods are single points at its lowest sites and its one or two highest tops, and may themselves prefer others. DD-PBE0 is PBE0 with 1/ε∞ of exact exchange. The guest is one added atom, and a charge is the whole cell's. The barriers missed their check, as singly charged ions' barriers in SiO₂ and As₂Se₃ were about a quarter too low, and most other films and charges are unchecked. Cells scatter by about 20%, and barriers over 2.8 eV are usually too high, as lower chains are missed."], "members": [{"member": "Al", "r²SCAN": 2.48, "PBEsol": 2.35, "HSE06": 2.47, "DD-PBE0": 2.47}, {"member": "Sc", "r²SCAN": 2.45, "HSE06": 2.47}, {"member": "Cr", "r²SCAN": 2.39, "r²SCAN+rVV10": 2.39, "PBEsol": 2.2, "HSE06": 2.42, "DD-PBE0": 2.4}, {"member": "Mn", "r²SCAN": 2.0, "r²SCAN+rVV10": 1.99, "PBEsol": 2.01, "HSE06": 2.08, "DD-PBE0": 2.06}, {"member": "Fe", "r²SCAN": 2.13, "r²SCAN+rVV10": 2.13, "PBEsol": 1.96, "DD-PBE0": 2.2}, {"member": "Ga", "r²SCAN": 2.21, "r²SCAN+rVV10": 2.19, "HSE06": 2.35, "DD-PBE0": 2.32}, {"member": "Y", "r²SCAN": 2.98, "r²SCAN+rVV10": 2.99, "PBEsol": 2.7, "HSE06": 2.99, "DD-PBE0": 2.98}, {"member": "Ru", "note": "Some have doubts on their state or path.", "r²SCAN": 2.4, "r²SCAN+rVV10": 2.41, "PBEsol": 2.47, "HSE06": 2.43, "DD-PBE0": 2.43}, {"member": "In", "PBEsol": 1.95}, {"member": "Sb", "r²SCAN": 3.12, "r²SCAN+rVV10": 3.12, "HSE06": 3.11, "DD-PBE0": 3.11}, {"member": "La", "note": "Some have doubts on their state or path.", "r²SCAN": 3.24, "r²SCAN+rVV10": 3.26, "PBEsol": 2.99, "HSE06": 3.28, "DD-PBE0": 3.28}, {"member": "Os", "note": "Some have doubts on their state or path.", "HSE06": 2.61, "DD-PBE0": 2.61}, {"member": "Ir", "note": "Some have doubts on their state or path.", "r²SCAN": 2.73, "r²SCAN+rVV10": 2.75, "HSE06": 2.84, "DD-PBE0": 2.84}, {"member": "Bi", "note": "Some have doubts on their state or path.", "r²SCAN+rVV10": 2.95, "PBEsol": 2.79, "HSE06": 2.98, "DD-PBE0": 2.98}]}]}